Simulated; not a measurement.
{"formula": "La5Sn2Si2", "space_group": "Cmce", "property": "relaxed structure and formation energy", "method": {"name": "r²SCAN", "program": "dft", "known_error": "On alloys and other crystals with few anions or none in our tests, it missed measured formation enthalpies by 0.05 eV per atom and volumes by 1.5% on average. Its competing phases and elements may have used any of our builds. Put on one zero, their energies agreed within 0.13 meV per atom in nine of ten, but about one magnetic run in fifty ended in another state."}, "notes": ["A learned potential took the relaxation's first steps, and DFT finished it. No distortion of lower symmetry was looked for, except any that an order of spins or orbitals brings, so the crystal may be unstable against one.", "The values with spin–orbit coupling rest on a further run, with no atom moved and the spins started along c. All the others leave it out.", "The hull is built from a list of measured and predicted phases of these elements, in the same method. Most of those were relaxed by a learned potential and then loosely by DFT, which in a few left the potential's cell as it was.", "The states at the Fermi level are averaged over about 0.1 eV.", "A label such as La1 counts that element's sites, in the structure's order.", "The formation energy is relative to double hcp La, grey Sn and diamond Si.", "Our list of phases has no other structure of this formula, so none was compared.", "r²SCAN puts grey tin, the reference for Sn, about 0.1 eV per atom too far below white tin, the metal (against the real difference in Mehl et al., arXiv:2010.07168). So a metal's formation energy can be about 0.1 eV too high for each Sn atom, as our fit to measured intermetallics also finds, with a wide scatter. That changes its energy above the hull only where elemental Sn is a competing phase.", "r²SCAN can give a metal moments that are too large, or that the real one lacks, and can choose the wrong order."], "caution": "Some of these results are doubtful; see the notes after them.", "values": {"formation_energy_eV_per_atom": -0.823, "energy_above_hull_meV_per_atom": 37, "cohesive_energy_eV_per_atom": 4.77, "band_gap_eV": 0.0, "states_at_fermi_level_per_eV_per_atom": 0.34, "unenhanced_sommerfeld_coefficient_mJ_per_K2_per_mol_of_atoms": 0.8, "density_g_per_cm3": 5.88, "volume_Å3_per_atom": 31.0, "magnetic_order": "ferromagnetic", "kind_of_order_is_decided_in_this_method": false, "net_moment_μB_per_formula_unit": 1.04, "formation_energy_with_spin_orbit_eV_per_atom": -0.826, "band_gap_with_spin_orbit_eV": 0.0, "states_at_fermi_level_with_spin_orbit_per_eV_per_atom": 0.34, "dimensions_of_bonding": 3, "is_polar": false, "nearest_neighbours_Å": {"Si–Si": 2.54, "La–Si": 3.24, "La–Sn": 3.29}, "neighbours": {"La1": "2 Sn at 3.35 Å, 4 Si (2 at 3.38 and 2 at 3.39 Å) and 8 La (4 at 3.72 and 4 at 3.75 Å)", "La2": "3 Si (2 at 3.24 and 1 at 3.32 Å), 3 Sn (1 at 3.29, 1 at 3.30 and 1 at 3.32 Å) and 3 La (1 at 3.72, 1 at 3.75 and 1 at 3.98 Å)", "Sn": "7 La at 3.29 to 3.35 Å", "Si": "1 Si at 2.54 Å and 8 La at 3.24 to 3.39 Å"}, "lowest_mixture_of_other_formulas": [{"formula": "La4Sn3", "space_group": "I-43d", "share_of_atoms": 0.518, "formation_energy_eV_per_atom": -0.931, "structure_is_by_analogy": true}, {"formula": "La4Si3", "space_group": "I-43d", "share_of_atoms": 0.259, "formation_energy_eV_per_atom": -0.762, "structure_is_by_analogy": true}, {"formula": "LaSi", "space_group": "Cmcm", "share_of_atoms": 0.222, "formation_energy_eV_per_atom": -0.809, "structure_is_from": "the Materials Project"}], "energy_above_that_mixture_meV_per_atom": 37}, "structure": {"cell": {"a": 16.092, "b": 8.312, "c": 8.344}, "sites": [["La", "4a", 0, 0, 0], ["La", "16g", 0.1325, 0.1777, 0.3249], ["Sn", "8d", 0.2082, 0, 0], ["Si", "8f", 0, 0.1077, 0.6081]], "relaxed_in": "r²SCAN", "before_relaxation": {"source": "a calculated one from the Alexandria database", "space_group": "Cmce", "cell": {"a": 16.067, "b": 8.251, "c": 8.273}, "sites": [["La", "4a", 0, 0, 0], ["La", "16g", 0.131, 0.1819, 0.321], ["Sn", "8d", 0.2125, 0, 0], ["Si", "8f", 0, 0.1082, 0.6096]]}}, "notes_on_the_results": {"notes": ["The magnetic order is undecided, since the lowest states are too close to rank with confidence."]}, "run_times": {"relaxation_and_ground_state": ["The learned potential PET-MAD, first guess at the structure, which DFT may not use (18 atoms): 10 s on 4 vCPUs (AMD EPYC).", "r²SCAN single point, 2 runs (18 atoms): 23 s (16 k-points, spin-polarised) and 34 s (90 k-points, light settings) on 4 vCPUs (AMD EPYC).", "r²SCAN single point, 13 runs (spin-polarised): from 16 s (18 atoms, 90 k-points, light settings) to 4.1 min (72 atoms, 64 k-points, light settings) on 16 vCPUs, summing to 11 min.", "r²SCAN relaxation (18 atoms, 90 k-points, spin-polarised, 5 steps): 36 s on 16 vCPUs (AMD EPYC).", "r²SCAN single point with band energies (18 atoms, 180 k-points, bands at 83 k-points, spin-polarised): 1.9 min on 16 vCPUs (Intel Xeon).", "r²SCAN single point with density of states (18 atoms, 36 k-points, 288-point k-mesh for the density of states, spin-polarised): 31 s on 16 vCPUs (AMD EPYC).", "r²SCAN+SOC single point with density of states (18 atoms, 36 k-points, 288-point k-mesh for the density of states): 1.8 min on 16 vCPUs (AMD EPYC).", "Together these used 4.3 vCPU-hours."]}}